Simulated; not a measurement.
{"title": "Diffusion of C through IrO₂, as an interstitial", "series": ["C in conducting borides, oxides and phosphides, between the sites", "Light impurities in IrO₂, between the sites"], "method": "Plane-wave PAW DFT in VASP 6.6.1, in a neutral periodic cell of the ideal crystal, of fixed size, with no spin–orbit coupling. The supercells have no spin, though PBEsol tested the guest's main structures for a moment. The learned potentials PET-MAD-S 1.6 and PET-OMat-S 1.0 proposed structures and shaped the optimiser's steps, and give none of the values. r²SCAN relaxed them with quicker settings: a coarse 2×2×2 k-mesh, a smearing of 0.2 eV, a cutoff of 400 eV, and softer PAW datasets, some with fewer semicore shells. Those also gave the guest's force constants, by central differences with the host held still. Its final energies are single points at 500 eV, with the recommended or harder datasets, on a 5×5×5 mesh in the coarse mesh's density (Harris's energy), extrapolated from a smearing of 0.1 eV to none. For those each structure was given any symmetry that it had within 0.1 Å, and stretched to those datasets' lattice, which was relaxed at 800 eV. r²SCAN+rVV10, PBEsol and RPBE gave single points at those structures on the coarse mesh, stretched to each one's own lattice (for r²SCAN+rVV10 only to first order, by the pressure), and take r²SCAN's correction for the mesh and its force constants. Each relaxed its own gases and elements.", "search": "Between them the potentials found 55 forms and tried 260 paths. r²SCAN's runs on those that could matter numbered 72 for single points, 2 for relaxations and 5 for searches for saddles. Each new saddle that converged was followed down to its ends. Twenty random cases were searched again, harder and from another seed but with the same potentials. They gave no path that was over 0.02 eV (1%) lower. The guest may push out a host atom that stays near, but the crystal has no other defect. In a real film, grain boundaries are often much faster than the lattice.", "definitions": "A migration barrier is the highest saddle of the lowest path found on which the guest can travel without end in those directions, over its lowest form. Directions are on the conventional cell's three axes. The diffusivity is a lone interstitial's, from harmonic transition-state theory for each hop found, summed over the crystal's network of them. It counts only the guest's own vibrations, and leaves out the host's, tunnelling, recrossing, expansion, melting and changes of phase. The theory fails where a barrier is under a few kT, and an error of 0.1 eV is 0.75 decades at 400 °C. The activation energy and D₀ are those of the tangent to ln D against 1/kT. The permeability is the interstitials' steady flux times a film's thickness, with 1 bar of each named gas on one side and no guest on the other. It assumes a dilute solution, surfaces in equilibrium with the gases, and that no compound of the guest forms, so under a reactive gas it's only a coefficient, to be scaled down to the guest's real activity. A relaxation volume is the defect's swelling of the crystal at a fixed shape: the rise in the cell's pressure times its volume, over the bulk modulus for an even scaling of the perfect crystal. A free crystal's can differ much where the crystal is anisotropic or its atoms shift under pressure, and a small one even in sign. The strain energy is roughly what the even swelling would release, and hasn't been taken off.", "known_errors": "The main method was set against measurements of B, C, N or O in compounds: 1 of its activation energies was off by 8% (0.17 eV too high). That had too few cases for a verdict. Any other quantity here is unchecked. In tests, a still finer mesh moved barriers by up to 0.04 eV (3%) in eight cases, harder datasets at 600 eV by up to 0.01 eV (1%) in six, and a self-consistent density by as much in five. The fine mesh's own correction can be 0.2 eV (about 10%), so the path that the coarse one chose may not be quite the lowest. The cell's size wasn't tested. Relaxation volumes come from the coarse mesh, and were up to 12% off for five interstitials, and probably about 20% for copper's vacancy, though one doubtful test gave 50%. A hop that seemed to lie well under the highest had only one single point, which can miss its top.", "host": {"name": "IrO₂", "structure": "rutile", "space_group": "P4_2/mnm (136)", "r²SCAN lattice constants, Å": [4.505, 4.505, 3.177], "r²SCAN bulk modulus, under a uniform stretch with no relaxation, GPa": 307, "supercell": "144 sites, about 13 Å or more from their images", "formation energy, eV per atom": {"r²SCAN": -0.89, "r²SCAN+rVV10": -0.94, "PBEsol": -0.85, "RPBE": -0.58}, "r²SCAN mean Bader charges, e": {"Ir": 1.75, "O": -0.87}}, "traps": "In r²SCAN, the Ir vacancy binds this guest by 5.37 eV. In r²SCAN, the O vacancy binds this guest by 4.58 eV. With vacancies in equilibrium, r²SCAN has at most about 10^-11 of the guests as interstitials at 400 °C. So a measured diffusivity would be that much lower, unless the guest moves faster with vacancies, which wasn't calculated. Such traps lower the effective diffusivity, but not the steady permeation by interstitials.", "values": {"migration barrier along [0 0 1], eV": {"static": {"r²SCAN": 1.74, "r²SCAN+rVV10": 1.81, "PBEsol": 2.06, "RPBE": 1.88}, "with zero-point energies": {"r²SCAN": 1.71, "r²SCAN+rVV10": 1.78, "PBEsol": 2.03, "RPBE": 1.85}}, "migration barrier in all three dimensions, eV": {"static": {"r²SCAN": 1.8, "r²SCAN+rVV10": 1.88, "PBEsol": 2.35, "RPBE": 2.22}, "with zero-point energies": {"r²SCAN": 1.77, "r²SCAN+rVV10": 1.85, "PBEsol": 2.33, "RPBE": 2.19}}, "agreement": "r²SCAN, r²SCAN+rVV10, PBEsol and RPBE put the lowest static barrier from 1.74 to 2.06 eV, a spread of 18% of r²SCAN's value.", "diffusivity in the fastest direction": {"direction, in r²SCAN at 400 °C": "along [0 0 1]", "log₁₀ D, with D in m²/s": {"100 °C": {"r²SCAN": -29.7, "r²SCAN+rVV10": -30.6, "PBEsol": -34.1, "RPBE": -31.5}, "400 °C": {"r²SCAN": -19.5, "r²SCAN+rVV10": -20.0, "PBEsol": -21.9, "RPBE": -20.3}, "800 °C": {"r²SCAN": -14.8, "r²SCAN+rVV10": -15.1, "PBEsol": -16.3, "RPBE": -15.3}}, "activation energy at 400 °C, eV": {"r²SCAN": 1.68, "r²SCAN+rVV10": 1.75, "PBEsol": 2.02, "RPBE": 1.84}, "log₁₀ D₀ at 400 °C, with D₀ in m²/s": {"r²SCAN": -6.9, "r²SCAN+rVV10": -6.9, "PBEsol": -6.8, "RPBE": -6.5}}, "diffusivity in the slowest direction": {"direction, in r²SCAN at 400 °C": "within the (0 0 1) plane", "log₁₀ D, with D in m²/s": {"100 °C": {"r²SCAN": -30.8, "r²SCAN+rVV10": -31.8, "PBEsol": -38.2, "RPBE": -36.4}, "400 °C": {"r²SCAN": -20.1, "r²SCAN+rVV10": -20.6, "PBEsol": -24.1, "RPBE": -23.1}, "800 °C": {"r²SCAN": -15.2, "r²SCAN+rVV10": -15.5, "PBEsol": -17.5, "RPBE": -16.9}}, "activation energy at 400 °C, eV": {"r²SCAN": 1.76, "r²SCAN+rVV10": 1.84, "PBEsol": 2.35, "RPBE": 2.21}, "log₁₀ D₀ at 400 °C, with D₀ in m²/s": {"r²SCAN": -6.9, "r²SCAN+rVV10": -6.8, "PBEsol": -6.5, "RPBE": -6.5}}, "log₁₀ of the permeability in the fastest direction, in atoms m⁻¹ s⁻¹": {"under CH₄ and H₂": {"100 °C": {"r²SCAN": -62.0, "r²SCAN+rVV10": -61.2, "PBEsol": -64.1, "RPBE": -60.5}, "400 °C": {"r²SCAN": -22.1, "r²SCAN+rVV10": -21.6, "PBEsol": -23.4, "RPBE": -21.2}, "800 °C": {"r²SCAN": -3.4, "r²SCAN+rVV10": -3.1, "PBEsol": -4.3, "RPBE": -2.9}}}}, "the lowest form, in r²SCAN": {"form": "The guest is on a site of O, 0.22 Å from its centre. An atom of O (1.3 Å from the guest) lies off the sites, or shares one.", "guest's nearest atoms' distances, Å": {"O": [1.26]}, "guest's Bader charge, e": 0.54, "guest's Bader volume, Å³": 6.9, "quanta of the guest's vibrations, meV": [62, 98, 147], "relaxation volume, Å³": 7.5, "strain energy of the fixed cell, eV": 0.04, "atoms around the guest (x y z from it, Å)": "O 0.25 1.24 0.00; Ir 0.65 -0.90 -1.60; Ir 0.65 -0.90 1.60; Ir -1.68 1.59 0.00; O 1.49 -1.78 0.00; O 2.07 0.51 -1.59; O 2.07 0.51 1.59; O -0.75 -2.25 -1.59; O -0.75 -2.25 1.59; O -2.46 0.61 -1.59; O -2.46 0.61 1.59; O -0.89 2.50 -1.64; O -0.89 2.50 1.64; O -0.20 0.03 3.16; O -0.20 0.03 -3.16; Ir 2.92 1.43 0.00; O -2.96 -1.66 0.00; O 1.67 2.99 0.00; Ir -1.61 -3.10 0.00"}, "the highest saddle for travel along [0 0 1], in r²SCAN": {"on a hop in which": "the guest moves 0.84 Å", "form": "The guest lies 1.41 Å from the nearest site, which is one of Ir.", "guest's nearest atoms' distances, Å": {"O": [1.32, 1.33]}, "guest's Bader charge, e": 1.44, "guest's Bader volume, Å³": 4.1, "quanta of the guest's vibrations across the path, meV": [117, 128], "relaxation volume, Å³": 11.1, "strain energy of the fixed cell, eV": 0.08, "atoms around the guest (x y z from it, Å)": "O -1.24 0.32 -0.31; O 0.53 -0.01 1.22; Ir 0.10 -1.73 -0.73; O 1.11 1.50 -0.49; O 0.94 -0.65 -2.23; O -0.83 -2.27 1.04; Ir 2.28 0.99 1.14; Ir -2.36 1.00 1.19; O -0.96 2.39 1.16; Ir -0.09 -1.32 2.69; O 3.08 0.04 -0.46; O -1.51 0.06 2.74; O 1.70 -2.63 -0.42; Ir 2.22 0.85 -2.09; O -1.16 -2.05 -2.19; Ir -0.07 3.18 -0.48; Ir -2.28 0.95 -2.08; O -0.91 2.35 -2.09"}, "the highest saddle for travel in all three dimensions, in r²SCAN": {"on a hop in which": "the guest moves 0.72 Å", "form": "The guest lies 1.67 Å from the nearest site, which is one of O.", "guest's nearest atoms' distances, Å": {"O": [1.36, 1.36, 1.37]}, "guest's Bader charge, e": 1.9, "guest's Bader volume, Å³": 3.0, "quanta of the guest's vibrations across the path, meV": [121, 129], "relaxation volume, Å³": 10.6, "strain energy of the fixed cell, eV": 0.07, "atoms around the guest (x y z from it, Å)": "O 0.84 -0.91 -0.56; O -0.39 1.21 -0.50; O -0.84 -0.60 0.90; O 1.52 0.88 0.95; Ir -2.12 0.04 -0.69; Ir 0.32 -2.30 1.02; Ir 0.29 2.47 1.03; Ir 2.62 0.17 -0.65; O -1.23 -0.83 -2.28; O 1.75 1.00 -2.24; O -0.59 1.57 2.59; Ir 0.22 -2.16 -2.24; O -2.83 0.97 0.95; O 1.16 -1.37 2.58; O -0.60 -3.04 -0.62; Ir -1.96 0.16 2.57; Ir 0.32 2.34 -2.23; O 1.14 3.23 -0.62"}, "path": {"about": "These hops can be repeated without end, with any steps between forms that differ by under 0.35 Å, which are taken to have no barrier and aren't listed. Energies here are r²SCAN's with the quicker settings, which can be 0.1 eV or more off, over form A, which is the lowest. A form with no energy wasn't fully relaxed in DFT, and its shape may be a learned potential's.", "forms": {"A": {"energy, eV": 0.0, "form": "The guest is on a site of O, 0.22 Å from its centre. An atom of O (1.3 Å from the guest) lies off the sites, or shares one.", "guest's nearest atoms' distances, Å": {"O": [1.26]}}, "B": {"energy, eV": 0.1, "form": "The guest is on a site of O, 0.46 Å from its centre. An atom of O (1.3 Å from the guest) lies off the sites, or shares one.", "guest's nearest atoms' distances, Å": {"O": [1.26]}}, "C": {"energy, eV": null, "form": "The guest lies 0.98 Å from the nearest site, which is one of O. Site with no atom of its own within 0.7 Å: O (1.0 Å from the guest). An atom of O (1.3 Å from the guest) lies off the sites, or shares one.", "guest's nearest atoms' distances, Å": {"O": [1.29, 1.52]}}, "D": {"energy, eV": null, "form": "The guest lies 1.42 Å from the nearest site, which is one of O. Site with no atom of its own within 0.7 Å: O (1.4 Å from the guest). An atom of O (1.4 Å from the guest) lies off the sites, or shares one.", "guest's nearest atoms' distances, Å": {"O": [1.35, 1.43, 1.45]}}, "E": {"energy, eV": null, "form": "The guest lies 1.56 Å from the nearest site, which is one of O.", "guest's nearest atoms' distances, Å": {"O": [1.36, 1.38, 1.39]}}, "F": {"energy, eV": null, "form": "The guest lies 1.05 Å from the nearest site, which is one of Ir. Site with no atom of its own within 0.7 Å: Ir (1.0 Å from the guest). An atom of Ir (1.8 Å from the guest) lies off the sites, or shares one.", "guest's nearest atoms' distances, Å": {"O": [1.28, 1.31]}}, "G": {"energy, eV": null, "form": "The guest lies 0.88 Å from the nearest site, which is one of Ir. Site with no atom of its own within 0.7 Å: Ir (0.9 Å from the guest). An atom of Ir (1.9 Å from the guest) lies off the sites, or shares one.", "guest's nearest atoms' distances, Å": {"O": [1.3, 1.32]}}, "H": {"energy, eV": null, "form": "The guest lies 0.8 Å from the nearest site, which is one of Ir. Site with no atom of its own within 0.7 Å: Ir (0.8 Å from the guest). An atom of Ir (2.0 Å from the guest) lies off the sites, or shares one.", "guest's nearest atoms' distances, Å": {"O": [1.41, 1.44, 1.44]}}}, "hops": [{"from": "A", "to": "B", "top, eV": null, "note": "No saddle was shown to join these forms. The path is a learned potential's or a straight one, which DFT checked only by single points."}, {"from": "B", "to": "C", "top, eV": null, "note": "No saddle was shown to join these forms. The path is a learned potential's or a straight one, which DFT checked only by single points."}, {"from": "C", "to": "D", "in which": "the guest moves 0.62 Å", "top, eV": 1.5}, {"from": "D", "to": "E", "top, eV": null, "note": "No saddle was shown to join these forms. The path is a learned potential's or a straight one, which DFT checked only by single points."}, {"from": "E", "to": "F", "in which": "the guest moves 0.84 Å", "top, eV": 1.75}, {"from": "F", "to": "G", "in which": "an atom of Ir moves 0.95 Å", "top, eV": 1.66}, {"from": "G", "to": "H", "top, eV": null, "note": "No saddle was shown to join these forms. The path is a learned potential's or a straight one, which DFT checked only by single points."}, {"from": "H", "to": "G", "top, eV": null, "note": "No saddle was shown to join these forms. The path is a learned potential's or a straight one, which DFT checked only by single points."}, {"from": "G", "to": "F", "in which": "an atom of Ir moves 0.95 Å", "top, eV": 1.66}, {"from": "F", "to": "E", "in which": "the guest moves 0.84 Å", "top, eV": 1.75}, {"from": "E", "to": "D", "top, eV": null, "note": "No saddle was shown to join these forms. The path is a learned potential's or a straight one, which DFT checked only by single points."}, {"from": "D", "to": "C", "in which": "the guest moves 0.62 Å", "top, eV": 1.5}, {"from": "C", "to": "B", "top, eV": null, "note": "No saddle was shown to join these forms. The path is a learned potential's or a straight one, which DFT checked only by single points."}, {"from": "B", "to": "A", "top, eV": null, "note": "No saddle was shown to join these forms. The path is a learned potential's or a straight one, which DFT checked only by single points."}]}, "run_times": ["a perfect crystal, relaxed in r²SCAN in VASP, 4 runs (1 to 6 atoms): 68 to 685 s each on 32 vCPUs (AMD EPYC, Intel Xeon).", "a perfect crystal, relaxed in PBEsol in VASP, 3 runs (1 to 6 atoms): 42 to 514 s each on 32 vCPUs (AMD EPYC).", "a perfect crystal, relaxed in RPBE in VASP, 3 runs (1 to 6 atoms): 35 to 470 s each on 32 vCPUs (AMD EPYC, Intel Xeon).", "a perfect crystal, relaxed in r²SCAN+rVV10 in VASP, 3 runs (1 to 6 atoms): 68 to 683 s each on 32 vCPUs (AMD EPYC).", "a reference gas, relaxed in r²SCAN in VASP, with its vibrations, 3 runs (2 to 5 atoms): 197 to 478 s each on 16 vCPUs (AMD EPYC).", "a reference gas, relaxed in PBEsol in VASP, with its vibrations, 3 runs (2 to 5 atoms): 195 to 297 s each on 16 vCPUs (AMD EPYC).", "a reference gas, relaxed in RPBE in VASP, with its vibrations, 3 runs (2 to 5 atoms): 90 to 297 s each on 16 vCPUs (AMD EPYC, Intel Xeon).", "a reference gas, relaxed in r²SCAN+rVV10 in VASP, with its vibrations, 3 runs (2 to 5 atoms): 550 to 2,214 s each on 16 vCPUs (AMD EPYC).", "single points in r²SCAN and r²SCAN+rVV10 in VASP, with Bader charges by critic2, and r²SCAN's levels on the fine mesh, 8 runs (144 to 145 atoms): 6,191 to 21,905 s each on 32 vCPUs (AMD EPYC, Intel Xeon).", "a PBEsol single point in VASP, on the coarse mesh, 8 runs (144 to 145 atoms): 1,061 to 1,893 s each on 16 vCPUs (AMD EPYC, Intel Xeon).", "a RPBE single point in VASP, on the coarse mesh, 8 runs (144 to 145 atoms): 1,325 to 2,190 s each on 16 vCPUs (AMD EPYC, Intel Xeon).", "a search for forms and paths with the learned potential PET-MAD-S 1.6, which only proposes structures (145 atoms): 7,410 s on 8 vCPUs (AMD EPYC).", "a search for forms and paths with the learned potential PET-OMat-S 1.0, which only proposes structures (145 atoms): 2,702 s on 8 vCPUs (AMD EPYC).", "the choice of the next runs, with any further paths from the learned potential PET-MAD-S 1.6, 8 runs: 2 to 683 s each on 4 vCPUs (AMD EPYC, Intel Xeon).", "a r²SCAN single point in VASP, to screen a proposed structure, 72 runs (145 atoms): 774 to 3,892 s each on 16 vCPUs (AMD EPYC, Intel Xeon).", "a r²SCAN relaxation in VASP, with the guest's force constants, 2 runs (145 atoms): 2,827 to 4,972 s each on 32 vCPUs (AMD EPYC, Intel Xeon).", "a r²SCAN search for a saddle in VASP, with the guest's force constants and a descent to its ends, 5 runs (145 atoms): 7,885 to 10,528 s each on 32 vCPUs (AMD EPYC, Intel Xeon).", "PBEsol single points in VASP, with and without spin, 2 runs (145 atoms): 2,044 to 2,915 s each on 16 vCPUs (Intel Xeon)."]}